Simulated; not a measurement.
{"formula": "Ac3PN5", "space_group": "I4/mcm", "property": "relaxed structure and formation energy", "method": {"name": "r²SCAN", "program": "dft", "known_error": "On compounds other than oxides and halides in our tests, it missed measured formation enthalpies by 0.06 eV per atom and volumes by 1.6% on average."}, "notes": ["A learned potential took the relaxation's first steps, and DFT finished it. No distortion of lower symmetry was looked for, except any that an order of spins or orbitals brings, so the crystal may be unstable against one.", "The values with spin–orbit coupling rest on a further run, with no atom moved and the spins started along c. All the others leave it out.", "The hull is built from a list of measured and predicted phases of these elements, in the same method. Most of those were relaxed by a learned potential and then loosely by DFT, which in a few left the potential's cell as it was.", "The states at the Fermi level are averaged over about 0.1 eV.", "A label such as Ac1 counts that element's sites, in the structure's order.", "The formation energy is relative to fcc Ac, black P (measured enthalpies usually start from red P or else from white P, which lies higher) and N₂ molecules.", "Our list of phases has no other structure of this formula, so none was compared.", "Actinium has no stable isotope, so this crystal is radioactive.", "r²SCAN can give a metal moments that are too large, or that the real one lacks, and can choose the wrong order."], "values": {"formation_energy_eV_per_atom": -1.304, "energy_above_hull_meV_per_atom": 0, "cohesive_energy_eV_per_atom": 5.51, "band_gap_eV": 0.0, "states_at_fermi_level_per_eV_per_atom": 0.3, "unenhanced_sommerfeld_coefficient_mJ_per_K2_per_mol_of_atoms": 0.71, "density_g_per_cm3": 9.09, "volume_Å3_per_atom": 15.87, "magnetic_order": "ferromagnetic", "kind_of_order_is_decided_in_this_method": true, "net_moment_μB_per_formula_unit": 1.0, "formation_energy_with_spin_orbit_eV_per_atom": -1.302, "band_gap_with_spin_orbit_eV": 0.0, "states_at_fermi_level_with_spin_orbit_per_eV_per_atom": 0.34, "dimensions_of_bonding": 3, "is_polar": false, "nearest_neighbours_Å": {"P–N": 1.66, "Ac–N": 2.61}, "neighbours": {"Ac1": "10 N (2 at 2.80 and 8 at 2.98 Å)", "Ac2": "8 N (4 at 2.61 and 4 at 2.87 Å)", "P": "4 N at 1.66 Å", "N1": "6 Ac (4 at 2.61 and 2 at 2.80 Å)", "N2": "1 P at 1.66 Å and 5 Ac (1 at 2.61, 2 at 2.87 and 2 at 2.98 Å)"}, "shortest_distances_of_other_pairs_Å": {"Ac–Ac": 3.68}, "lowest_mixture_of_other_formulas": [{"formula": "Ac2PN4", "space_group": "Pnma", "share_of_atoms": 0.778, "formation_energy_eV_per_atom": -1.267, "structure_is_by_analogy": true}, {"formula": "AcN", "space_group": "P6_3mc", "share_of_atoms": 0.222, "formation_energy_eV_per_atom": -1.291, "structure_is_from": "the Materials Project"}], "energy_above_that_mixture_meV_per_atom": -31}, "structure": {"cell": {"a": 7.137, "c": 11.217}, "sites": [["Ac", "4a", 0, 0, 0.25], ["Ac", "8h", 0.1825, 0.6825, 0], ["P", "4b", 0, 0.5, 0.25], ["N", "4c", 0, 0, 0], ["N", "16l", 0.1289, 0.6289, 0.3413]], "relaxed_in": "r²SCAN", "before_relaxation": {"source": "a calculated one from the Alexandria database", "space_group": "I4/mcm", "cell": {"a": 7.14, "c": 11.262}, "sites": [["Ac", "4a", 0, 0, 0.25], ["Ac", "8h", 0.183, 0.683, 0], ["P", "4b", 0, 0.5, 0.25], ["N", "4c", 0, 0, 0], ["N", "16l", 0.1293, 0.6293, 0.3416]]}}, "notes_on_the_results": {"notes": ["Through its 10 N, Ac1 shares faces with 8 Ac, edges with 4 Ac and 4 P, and corners with 10 Ac. Through its 8 N, Ac2 shares faces with 9 Ac, edges with 2 P, and corners with 6 Ac and 2 P. Through its 4 N, P shares edges with 8 Ac, and corners with 4 Ac.", "The relaxed crystal is itself among the listed phases, one from Alexandria."]}, "run_times": {"relaxation_and_ground_state": ["The learned potential PET-MAD, first guess at the structure, which DFT may not use (18 atoms): 14 s on 4 vCPUs (Intel Xeon).", "r²SCAN single point, 10 runs: from 13 s (18 atoms, 5×5×5 k-mesh, light settings) to 19 min (36 atoms, 64 k-points, spin-polarised, light settings) on 4 vCPUs, summing to 32 min.", "r²SCAN single point, 5 runs (spin-polarised): from 26 s (36 atoms, 64 k-points, light settings) to 3.5 min (72 atoms, 100 k-points) on 16 vCPUs, summing to 6.9 min.", "r²SCAN relaxation, 2 runs (spin-polarised): 25 s (18 atoms, 144 k-points, 9 steps) and 51 s (72 atoms, 32 k-points, 5 steps) on one H100 GPU.", "r²SCAN relaxation (36 atoms, 200 k-points, spin-polarised, 5 steps): 3.0 min on 16 vCPUs (AMD EPYC).", "r²SCAN single point with band energies, 3 runs (18 atoms, 400 k-points, spin-polarised): from 1.9 min (bands at 22 k-points) to 4.7 min (bands at 19 k-points) on 4 vCPUs (Intel Xeon), summing to 11 min.", "r²SCAN single point with density of states (18 atoms, 75 k-points, 600-point k-mesh for the density of states, spin-polarised): 1.8 min on 4 vCPUs (Intel Xeon 6975P-C).", "r²SCAN+SOC single point with density of states (18 atoms, 75 k-points, 600-point k-mesh for the density of states): 9.5 min on 4 vCPUs (AMD EPYC 9R45).", "Together these used 6.3 vCPU-hours and 76 s of an H100."]}}